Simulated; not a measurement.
{"formula": "NiFe2O4", "space_group": "Imma", "property": "relaxed structure and ground state", "method": {"name": "r²SCAN0", "program": "dft", "in_general": "The crystal is relaxed with density functional theory in a plane-wave PAW code, using r²SCAN0, a hybrid of r²SCAN with a quarter of exact exchange, with spin. DFT starts from a learned potential's guess (PET-MAD or PET-OMat) where that lies near the starting structure, and from the starting structure too where the guess goes far. A few collinear magnetic orders are tried wherever a moment survives, and the relaxation keeps the starting symmetry unless such an order lowers it. All this is at 0 K, for perfectly ordered crystals, without zero-point energy, spin–orbit coupling, a Hubbard U or long-range dispersion forces. Here r²SCAN relaxes each crystal first and searches its magnetic orders. r²SCAN0 then relaxes it again on a coarser k-mesh, and its energy is corrected to the usual mesh by the change that r²SCAN shows between the two. In HSE06, where we tested it, that leaves an error of about 2 meV per atom in an insulator, and up to 20 in a metal. Where both functionals give a crystal no moments and a gap of over 0.15 eV, and r²SCAN shows that the coarser mesh displaces its structure, that is corrected in the same way.", "caveats": ["Elemental Ni's magnetic order and energy are in doubt, since its d orbitals have several states. In our tests in HSE06, a ferromagnet of lower symmetry lay 0.05 eV per atom below the cubic one that was compared.", "The real crystal is a cubic inverse spinel, with Ni and Fe mixed on the octahedral sites. This is an ordered model of it, in Imma, whose a and b axes lie at 45° to the cube's."]}, "notes": ["Elemental Ni's magnetic order and energy are in doubt, since its d orbitals have several states. In our tests in HSE06, a ferromagnet of lower symmetry lay 0.05 eV per atom below the cubic one that was compared."], "values": {"volume_Å3_per_atom": 10.23, "density_g_per_cm3": 5.44, "formation_energy_eV_per_atom": -2.041, "band_gap_eV": 4.05, "least_direct_gap_eV": 4.65, "magnetic_order": "ferrimagnetic", "net_spin_moment_μB_per_formula_unit": 2.0, "largest_atomic_spin_moment_μB": 4.07}, "structure": {"cell": {"a": 5.895, "b": 5.867, "c": 8.281}, "sites": [["Ni", "4a", 0, 0, 0], ["Fe", "4c", 0.25, 0.25, 0.25], ["Fe", "4e", 0, 0.25, 0.6208], ["O", "8h", 0, 0.0149, 0.2486], ["O", "8i", 0.2418, 0.25, 0.01]], "relaxed_in": "r²SCAN0", "starting_structure": "a calculated one from the Materials Project", "before_relaxation": {"space_group": "Imma", "cell": {"a": 5.878, "b": 5.881, "c": 8.26}, "sites": [["Ni", "4a", 0, 0, 0], ["Fe", "4c", 0.25, 0.25, 0.25], ["Fe", "4e", 0, 0.25, 0.6225], ["O", "8h", 0, 0.0135, 0.2477], ["O", "8i", 0.2404, 0.25, 0.0084]]}}, "notes_on_the_results": {"notes": ["Relaxed NiFe₂O₄: space group Imma, 14 atoms in the primitive cell, 10.23 Å³ per atom, 5.44 g/cm³", "Neighbours: Ni has 6 O (4 at 2.05 and 2 at 2.06 Å) [NiO₆ octahedron, angles 86 to 94°]. Fe1 has 6 O (2 at 1.99 and 4 at 2.02 Å) [FeO₆ octahedron, angles 86 to 94°]. Fe2 has 4 O (2 at 1.87 and 2 at 1.89 Å) [FeO₄ tetrahedron]. O1 has 3 Fe (1 at 1.89 and 2 at 2.02 Å) and 1 Ni at 2.06 Å. O2 has 2 Fe at 1.87 and 1.99 Å and 2 Ni at 2.05 Å. The shortest Ni–Ni distance is 2.93 Å, Ni–Fe 2.93 Å and Fe–Fe 2.95 Å.", "Formation energy: −2.041 eV per atom, from fcc Ni (space group Fm-3m, antiferromagnetic in the lowest state that our search found in r²SCAN0, unlike the real metal), ferromagnetic bcc Fe (space group Im-3m) and O₂ molecules.", "Magnetism: ferrimagnetic, with a net moment of 2.00 μB per formula unit (μ₀M = 0.326 T). Spins are parallel out to 2.95 Å, and opposed in all of the Fe1–Fe2 pairs at 3.41 Å and in all of the Fe2–Ni pairs at 3.44 Å. The moments within atomic spheres, whose radii are about 0.4 of each atom's shortest bond and so grow with it, are Ni 1.71, Fe1 4.07, Fe2 −3.87, O1 0.09 μB. r²SCAN searched the magnetic orders from 19 collinear starts, and its best with opposed spins was then relaxed in r²SCAN0, as were parallel spins. In r²SCAN0 it lies 156 meV per Ni or Fe atom below them. In r²SCAN itself, the best order with opposed spins lies 300 meV per Ni or Fe atom below parallel spins.", "r²SCAN had relaxed the crystal to 10.22 Å³ per atom.", "Band gap (r²SCAN0): 4.05 eV, from the top of the valence bands at Γ in the majority spin to the bottom of the conduction bands at Γ in the other. The least direct gap within one spin is 4.65 eV, at the zone-boundary point k = (0, 0, 1). On this structure r²SCAN's gap is 0.70 eV, and its least direct gap within one spin is 1.02 eV. Here k is in the reciprocal axes of the conventional cell."]}, "run_times": {"this_calculation": ["r²SCAN single point, 22 runs: from 12 s (14 atoms, 72 k-points, light settings) to 2.1 min (14 atoms, 72 k-points, spin-polarised, light settings) on 4 vCPUs (Intel Xeon), summing to 16 min.", "r²SCAN single point, 5 runs (14 atoms, spin-polarised): from 19 s to 56 s (both of those: 300 k-points) on 16 vCPUs (Intel Xeon), summing to 3.0 min.", "r²SCAN relaxation, 2 runs (14 atoms, 5×5×5 k-mesh, spin-polarised, 6 steps): 30 to 53 s each on 16 vCPUs (Intel Xeon).", "r²SCAN0 single point, 5 runs (14 atoms, spin-polarised): from 55 s (48 k-points) to 6.8 min (4×4×4 k-mesh) on 16 vCPUs, summing to 14 min.", "PBEsol+U single point, 2 runs (14 atoms, 16 k-points, spin-polarised): 6 to 8 s each on 4 vCPUs (Intel Xeon).", "r²SCAN0 relaxation, 2 runs (14 atoms, 4×4×4 k-mesh, spin-polarised, 5 steps): 5.6 to 7.0 min each on 16 vCPUs (Intel Xeon).", "r²SCAN single point with band energies, 2 runs (14 atoms, 300 k-points, spin-polarised): 20 s (bands at 16 k-points) and 78 s (bands at 153 k-points) on 16 vCPUs (Intel Xeon).", "r²SCAN0 single point with band energies (14 atoms, 48 k-points, bands at 3 k-points, spin-polarised): 1.9 min on 16 vCPUs (Intel Xeon).", "Together these used 10 vCPU-hours."]}}